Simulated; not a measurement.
{"formula": "Hf7TiO16", "space_group": "P1", "property": "Bader charges", "method": {"name": "r²SCAN, with Bader's analysis of the density", "program": "our DFT code", "known_error": "In our tests on over 100 crystals, our DFT code's and VASP's mean charges of an element differed by 0.01 e in the median, and by about 0.3 e at most, in perchlorates, where our DFT code's match a calculation with all the electrons."}, "notes": ["Sites are numbered by element in the order of the structure's list, and are given only where an element's atoms differ by 0.05 e or more.", "A Bader charge is not an oxidation state: in a salt it's usually smaller, and in an alloy it also counts how the atoms share the space.", "Our own script averages the atoms' charges, and gives any maximum of the density on a bond between two like atoms of a non-metal or metalloid to those atoms.", "The values leave out spin–orbit coupling.", "The remaining notes are on the crystal's structure and ground state.", "In a wide-gap oxide of Ti, V, Nb, Ta, Mo or W, the gap in r²SCAN is typically 0 to 15% below the measured edge of absorption, by our tests."], "structure": {"cell": {"a": 7.06, "b": 7.124, "c": 7.235, "alpha": 118.87, "beta": 119.17, "gamma": 90.49}, "sites": [["Hf", "1a", 0, 0, 0], ["Hf", "1a", 0.0075, 0.5163, 0.0634], ["Hf", "1a", 0.0269, 0.5351, 0.5632], ["Hf", "1a", 0.4781, 0.4805, 0.4979], ["Hf", "1a", 0.4913, 0.5043, 0.9958], ["Hf", "1a", 0.5164, 0.0303, 0.5565], ["Hf", "1a", 0.9709, 0.9864, 0.4948], ["Ti", "1a", 0.5167, 0.0335, 0.071], ["O", "1a", 0.0901, 0.3517, 0.2545], ["O", "1a", 0.1578, 0.5201, 0.8902], ["O", "1a", 0.1704, 0.915, 0.8098], ["O", "1a", 0.2937, 0.1664, 0.6597], ["O", "1a", 0.3516, 0.706, 0.3921], ["O", "1a", 0.3646, 0.1249, 0.3001], ["O", "1a", 0.3793, 0.6273, 0.7487], ["O", "1a", 0.4819, 0.3355, 0.1593], ["O", "1a", 0.5891, 0.8594, 0.2433], ["O", "1a", 0.6491, 0.0246, 0.9026], ["O", "1a", 0.6568, 0.4096, 0.7998], ["O", "1a", 0.8001, 0.6686, 0.6678], ["O", "1a", 0.8363, 0.2129, 0.3938], ["O", "1a", 0.8638, 0.6293, 0.3029], ["O", "1a", 0.8755, 0.1294, 0.7555], ["O", "1a", 0.9851, 0.8443, 0.1669]], "relaxed_in": "r²SCAN", "starting_structure": "an ordered model of a disordered alloy, made by putting other elements into a structure from the Materials Project or the Crystallography Open Database and relaxing it with the learned potential PET-OMat"}, "values": {"mean_charges_e": {"Hf": 2.74, "Ti": 2.36, "O": -1.34}, "charges_of_unlike_sites_e": {"O1": -1.37, "O2": -1.36, "O3": -1.33, "O4": -1.35, "O5": -1.36, "O6": -1.35, "O7": -1.34, "O8": -1.3, "O9": -1.33, "O10": -1.25, "O11": -1.37, "O12": -1.36, "O13": -1.31, "O14": -1.38, "O15": -1.38, "O16": -1.36}, "mean_basin_volumes_Å3": {"Hf": 9.8, "Ti": 7.2, "O": 11.8}}, "ground_state": {"method": "r²SCAN", "program": "our DFT code", "energy_above_hull_meV_per_atom": 38, "magnetic_order": "none"}, "run_times": {"this_property": ["Our DFT code, r²SCAN single point with Bader charges (24 atoms, 150 k-points): 40 s on 16 vCPUs (AMD EPYC)."]}}